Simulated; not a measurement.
{"formula": "BaGa2O3S", "space_group": "Imm2", "property": "elastic stiffness", "method": {"name": "r²SCAN, from the stresses under strains of about 1% with the atoms relaxed, at 0 K", "program": "dft", "known_error": "In our tests of r²SCAN on semiconductors and insulators without moments, the bulk modulus was typically 6% from the measured one (167 crystals), and the shear modulus 4%, mostly too high (57)."}, "notes": ["The constants are the independent ones, in Voigt's notation, with x along a and y in the plane of a and b.", "The first three moduli are a polycrystal's, as Hill's means of Reuss's and Voigt's bounds, and they give the sound speeds and the Debye temperature. The hydrostatic bulk modulus is a single crystal's, in the limit of zero pressure. The minimum conductivity is Cahill's estimate of what vibrations alone would carry in the same solid fully disordered, at high temperature, and isn't the crystal's.", "An elastically stable crystal can still have unstable vibrations.", "The remaining notes are on the crystal's structure and ground state.", "The gap in r²SCAN is typically 20 to 30% too narrow, by our tests."], "values": {"bulk_modulus_GPa": 70.3, "shear_modulus_GPa": 35.6, "young_modulus_GPa": 91.4, "poisson_ratio": 0.28, "elastically_stable": true, "elastic_constants_GPa": {"C11": 136, "C12": 37.1, "C13": 46.6, "C22": 103, "C23": 48.3, "C33": 137, "C44": 35.5, "C55": 39.3, "C66": 25.6}, "density_g_per_cm3": 4.85, "hydrostatic_bulk_modulus_GPa": 69.5, "bulk_modulus_bounds_GPa": [69.5, 71.1], "shear_modulus_bounds_GPa": [34.9, 36.3], "universal_anisotropy_index": 0.23, "bulk_over_shear_modulus": 1.98, "young_moduli_along_x_y_z_GPa": [115, 82.5, 107], "linear_compressibilities_along_x_y_z_per_TPa": [4.39, 6.47, 3.52], "longitudinal_sound_speed_km_per_s": 4.93, "transverse_sound_speed_km_per_s": 2.71, "mean_sound_speed_km_per_s": 3.02, "debye_temperature_K": 347, "minimum_lattice_thermal_conductivity_W_per_m_K": 0.86}, "structure": {"cell": {"a": 8.957, "b": 9.911, "c": 5.509}, "sites": [["Ba", "2a", 0, 0, 0], ["Ba", "2b", 0, 0.5, 0.3278], ["Ga", "8e", 0.1951, 0.1879, 0.4879], ["O", "4d", 0, 0.2017, 0.3883], ["O", "8e", 0.2176, 0.1717, 0.8188], ["S", "4c", 0.304, 0, 0.3303]], "relaxed_in": "r²SCAN", "starting_structure": "a calculated one, made by putting other elements into a structure from the Materials Project or the Crystallography Open Database and relaxing it with the learned potential PET-OMat"}, "ground_state": {"method": "r²SCAN", "program": "dft", "energy_above_hull_meV_per_atom": 14, "magnetic_order": "none"}, "run_times": {"this_property": ["r²SCAN relaxation in a fixed cell for the elastic constants, 7 runs (14 atoms, 96 k-points): from 17 s (3 steps) to 26 s (5 steps) on 16 vCPUs (AMD EPYC), summing to 2.6 min."]}}